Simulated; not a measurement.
{"formula": "Sr3Rh2Pd2As4", "space_group": "P-3m1", "property": "electric field gradients and quadrupole couplings", "method": {"name": "r²SCAN", "program": "dft", "known_error": "In our tests on 74 crystals, 83 quadrupole couplings of various elements lay typically 10% from the measured ones, and within 25% four times in five, though small ones can be far off."}, "notes": ["The gradients are for atoms at rest. Vzz is the tensor's principal value of largest size. A coupling is the size of eQVzz/h, for the isotope's tabulated quadrupole moment Q (Stone, IAEA, INDC(NDS)-0833, 2021). A site's number counts its element's sites in the structure's order."], "caution": "Some of these results are doubtful; see the notes after them.", "values": {"sites": {"Sr1": {"Vzz_1e21_V_per_m2": -2.67, "asymmetry": 0.0, "isotope": "87Sr", "quadrupole_coupling_size_MHz": 19.7, "highest_NQR_line_MHz": 3.29}, "Sr2": {"Vzz_1e21_V_per_m2": -1.82, "asymmetry": 0.0, "isotope": "87Sr", "quadrupole_coupling_size_MHz": 13.5, "highest_NQR_line_MHz": 2.24}, "Rh": {"Vzz_1e21_V_per_m2": 1.44, "asymmetry": 0.0}, "Pd": {"Vzz_1e21_V_per_m2": null}, "As1": {"Vzz_1e21_V_per_m2": -8.78, "asymmetry": 0.0, "Vzz_axis": "along c", "isotope": "75As", "quadrupole_coupling_size_MHz": 66.1, "highest_NQR_line_MHz": 33.0}, "As2": {"Vzz_1e21_V_per_m2": -3.84, "asymmetry": 0.0, "Vzz_axis": "along c (towards a neighbouring Rh)", "isotope": "75As", "quadrupole_coupling_size_MHz": 28.9, "highest_NQR_line_MHz": 14.4}}}, "structure": {"cell": {"a": 4.215, "c": 16.058}, "sites": [["Sr", "1a", 0, 0, 0], ["Sr", "2c", 0, 0, 0.2771], ["Rh", "2d", "1/3", "2/3", 0.4427], ["Pd", "2d", "1/3", "2/3", 0.8595], ["As", "2d", "1/3", "2/3", 0.1406], ["As", "2d", "1/3", "2/3", 0.5909]], "relaxed_in": "r²SCAN", "starting_structure": "a calculated one from the Alexandria database"}, "ground_state": {"method": "r²SCAN", "program": "dft", "energy_above_hull_meV_per_atom": 44, "magnetic_order": "none"}, "notes_on_the_results": {"notes": ["In 10²¹ V/m², Vzz comes out as +7.98 (asymmetry 0.00) at Pd. That isn't given as a value, since it's what is left of large parts that cancel, on which our codes have disagreed.", "By Löwdin's projections, As1's p orbital along the axis of Vzz holds 1.43 electrons, and the two across it 1.22 each on average; As2's p orbital along the axis of Vzz holds 1.20 electrons, and the two across it 1.17 each on average. These counts move charge from anions to cations, so they compare only between sites with like neighbours, and to about 0.03 electron. In our tests such counts followed large changes of a gradient, but not always those of about 10%.", "At Sr1, Sr2 and Rh, a coarser mesh of k-points may change the gradient by up to a quarter, or by 0.04 × 10²¹ V/m² where it is small."]}, "run_times": {"this_property": ["r²SCAN single point with electric field gradients (11 atoms, 900 k-points): 18 s on 16 vCPUs (Intel Xeon).", "r²SCAN single point with electric field gradients (11 atoms, 441 k-points): 34 s on 4 vCPUs (Intel Xeon).", "r²SCAN single point (11 atoms, 441 k-points): 71 s on 4 vCPUs (Intel Xeon).", "Together these used 12 vCPU-minutes."]}}